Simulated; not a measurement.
{"formula": "Ni5Ga2Sn", "space_group": "I4/mmm", "property": "relaxed structure and formation energy", "method": {"name": "r²SCAN", "program": "dft", "known_error": "On alloys and other crystals with few anions or none in our tests, it missed measured formation enthalpies by 0.05 eV per atom and volumes by 1.5% on average. Its competing phases and elements may have used any of our builds. Put on one zero, their energies agreed within 0.13 meV per atom in nine of ten, but about one magnetic run in fifty ended in another state."}, "notes": ["A learned potential took the relaxation's first steps, and DFT finished it. No distortion of lower symmetry was looked for, except any that an order of spins or orbitals brings, so the crystal may be unstable against one.", "The values with spin–orbit coupling rest on a further run, with no atom moved. All the others leave it out.", "The hull is built from a list of measured and predicted phases of these elements, in the same method. Most of those were relaxed by a learned potential and then loosely by DFT, which in a few left the potential's cell as it was.", "In our tests the cohesive energies of 22 transition metals missed by 0.4 eV per atom on average, and a compound carries its elements' errors in proportion.", "The states at the Fermi level are averaged over about 0.1 eV.", "A label such as Ni1 counts that element's sites, in the structure's order.", "The formation energy is relative to ferromagnetic fcc Ni, α-Ga and grey Sn.", "Our list of phases has no other structure of this formula, so none was compared.", "r²SCAN puts grey tin, the reference for Sn, about 0.1 eV per atom too far below white tin, the metal (against the real difference in Mehl et al., arXiv:2010.07168). So a metal's formation energy can be about 0.1 eV too high for each Sn atom, as our fit to measured intermetallics also finds, with a wide scatter. That changes its energy above the hull only where elemental Sn is a competing phase."], "structure": {"cell": {"a": 3.757, "c": 13.902}, "sites": [["Ni", "2a", 0, 0, 0], ["Ni", "8g", 0, 0.5, 0.1329], ["Ga", "4e", 0, 0, 0.2454], ["Sn", "2b", 0, 0, 0.5]], "relaxed_in": "r²SCAN", "before_relaxation": {"source": "a calculated one from the Alexandria database", "space_group": "I4/mmm", "cell": {"a": 3.801, "c": 14.099}, "sites": [["Ni", "2a", 0, 0, 0], ["Ni", "8g", 0, 0.5, 0.1328], ["Ga", "4e", 0, 0, 0.2455], ["Sn", "2b", 0, 0, 0.5]]}}, "values": {"formation_energy_eV_per_atom": -0.244, "energy_above_hull_meV_per_atom": 65, "cohesive_energy_eV_per_atom": 4.27, "band_gap_eV": 0.0, "states_at_fermi_level_per_eV_per_atom": 0.47, "unenhanced_sommerfeld_coefficient_mJ_per_K2_per_mol_of_atoms": 1.12, "density_g_per_cm3": 9.34, "volume_Å3_per_atom": 12.27, "magnetic_order": "none", "formation_energy_with_spin_orbit_eV_per_atom": -0.243, "band_gap_with_spin_orbit_eV": 0.0, "states_at_fermi_level_with_spin_orbit_per_eV_per_atom": 0.48, "dimensions_of_bonding": 3, "is_polar": false, "nearest_neighbours_Å": {"Ni–Ga": 2.44, "Ni–Ni": 2.63, "Ni–Sn": 2.63}, "neighbours": {"Ni1": "8 Ni at 2.63 Å and 4 Sn at 2.66 Å [cuboctahedron]", "Ni2": "4 Ga (2 at 2.44 and 2 at 2.53 Å), 6 Ni (2 at 2.63 and 4 at 2.66 Å) and 2 Sn at 2.63 Å [cuboctahedron]", "Ga": "8 Ni (4 at 2.44 and 4 at 2.53 Å) and 4 Ga at 2.66 Å [cuboctahedron]", "Sn": "12 Ni (8 at 2.63 and 4 at 2.66 Å) [cuboctahedron]"}, "shortest_distances_of_other_pairs_Å": {"Ga–Sn": 3.54, "Sn–Sn": 3.76}, "lowest_mixture_of_other_formulas": [{"formula": "Ni5Ga3", "space_group": "Cmmm", "share_of_atoms": 0.5, "formation_energy_eV_per_atom": -0.359, "structure_is_from": "the Materials Project"}, {"formula": "Ni3Sn2", "space_group": "Pnma", "share_of_atoms": 0.312, "formation_energy_eV_per_atom": -0.215, "structure_is_from": "the Materials Project"}, {"formula": "Ni2Ga", "space_group": "Pmma", "share_of_atoms": 0.188, "formation_energy_eV_per_atom": -0.333, "structure_is_by_analogy": true}], "energy_above_that_mixture_meV_per_atom": 65}, "notes_on_the_results": {"notes": ["No lower state came from starting with parallel or opposed spins. The first, coarse run had moments, which died in the relaxation."]}, "run_times": {"relaxation_and_ground_state": ["The learned potential PET-OMat, first guess at the structure, which DFT may not use (8 atoms): 9 s on 4 vCPUs (AMD EPYC).", "r²SCAN single point, 12 runs: from 6 s (8 atoms, 392 k-points, light settings) to 34 s (16 atoms, 196 k-points, spin-polarised, light settings) on 4 vCPUs (Intel Xeon), summing to 3.4 min.", "r²SCAN relaxation, 3 runs (8 atoms): from 6 s (1,125 k-points, 5 steps) to 16 s (400 k-points, spin-polarised, 6 steps) on 16 vCPUs (AMD EPYC), summing to 36 s.", "r²SCAN single point with band energies (8 atoms, 512 k-points, bands at 223 k-points): 20 s on 4 vCPUs (AMD EPYC).", "r²SCAN single point with density of states (8 atoms, 243 k-points, 1,944-point k-mesh for the density of states): 18 s on 4 vCPUs (Intel Xeon).", "r²SCAN+SOC single point with density of states (8 atoms, 243 k-points, 1,944-point k-mesh for the density of states): 20 s on 16 vCPUs (AMD EPYC).", "Together these used 31 vCPU-minutes."]}}